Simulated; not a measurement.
{"series": "Ti adatoms on Pt(111), under strain", "what_changes": "the biaxial strain", "about": "These values are gathered from the members' own records, and the series may have further members that aren't given here. A pair of members is compared in the methods that have both. The methods disagree on it if two put it in opposite orders, each by more than any stated margin, and it's otherwise too close to tell if one is within that margin. Signs are counted likewise. A percentage is null where the mean size is within the margin. Agreement between methods doesn't show that they're right.", "quantities": [{"quantity": "barrier for hopping, in the easiest direction, in eV", "methods_and_checks": [{"for": ["3% of biaxial compression", "1.5% of biaxial compression", "1.5% of biaxial tension", "3% of biaxial tension"], "about": "Plane-wave PAW in the DFT code. Sites and paths were searched on a learned potential that was corrected to each member's first method, and were converged in every semilocal one, while any hybrid's values are single points. A barrier for hopping is the highest saddle on the lowest route that was found from the adatom's lowest site to a copy of it, less that site's energy. On flat faces, mostly of metals, r²SCAN+rVV10's barriers have a median error of 26% against 87 measurements, which misses our mark of 20%. No strained, capped, alloyed or partly covered metal was among them."}, {"for": ["no strain"], "about": "Plane-wave PAW in the DFT code. Sites and paths were searched on a learned potential that was corrected to each member's first method, and were converged in every semilocal one, while any hybrid's values are single points. A barrier for hopping is the highest saddle on the lowest route that was found from the adatom's lowest site to a copy of it, less that site's energy. On flat faces, mostly of metals, r²SCAN+rVV10's barriers have a median error of 26% against 87 measurements, which misses our mark of 20%."}], "members": [{"member": "3% of biaxial compression", "note": "Its own record lists a doubt.", "r²SCAN+rVV10": 0.162, "PBEsol": 0.196, "RPBE": 0.166}, {"member": "1.5% of biaxial compression", "note": "Its own record lists a doubt.", "r²SCAN+rVV10": 0.221, "PBEsol": 0.243, "RPBE": 0.21}, {"member": "no strain", "note": "Its own record lists a doubt.", "r²SCAN+rVV10": 0.244, "PBEsol": 0.263, "RPBE": 0.229}, {"member": "1.5% of biaxial tension", "note": "Its own record lists a doubt.", "PBEsol": 0.297, "r²SCAN+rVV10": 0.286, "RPBE": 0.262}, {"member": "3% of biaxial tension", "note": "Its own record lists a doubt.", "PBEsol": 0.389, "r²SCAN+rVV10": 0.405, "RPBE": 0.354}], "agreement": {"margin": 0.02, "all methods": {"on_each_member's_sign": {"agree": 5, "disagree": 0}, "on_each_pair's_order": {"agree": 9, "disagree": 0, "too_close_to_tell": 1}}, "PBEsol against r²SCAN+rVV10": {"on_each_member's_sign": {"agree": 5, "disagree": 0}, "on_each_pair's_order": {"agree": 9, "disagree": 0, "too_close_to_tell": 1}, "mean_difference": 0.014, "mean_absolute_difference_as_percent_of_the_mean_size": 7.7, "mean_absolute_difference_in_changes_between_members_as_percent_of_their_mean_size": 20.1}, "RPBE against r²SCAN+rVV10": {"on_each_member's_sign": {"agree": 5, "disagree": 0}, "on_each_pair's_order": {"agree": 9, "disagree": 0, "too_close_to_tell": 1}, "mean_difference": -0.0194, "mean_absolute_difference_as_percent_of_the_mean_size": 8.0, "mean_absolute_difference_in_changes_between_members_as_percent_of_their_mean_size": 22.3}}}, {"quantity": "adsorption energy, in eV", "methods_and_checks": ["Plane-wave PAW in the DFT code. Sites and paths were searched on a learned potential that was corrected to each member's first method, and were converged in every semilocal one, while any hybrid's values are single points. An adsorption energy is from the clean slab and the free atom, and is negative where the atom binds. Against 26 measured adsorption energies of metal atoms, nearly all on metals, r²SCAN+rVV10's median error is 26% (0.53 eV; always guessing the measured median gives 15%), and it binds too strongly in 21. That misses our mark of 10%."], "members": [{"member": "3% of biaxial compression", "note": "Its own record lists a doubt.", "r²SCAN+rVV10": -6.485, "PBEsol": -7.201, "RPBE": -6.147}, {"member": "1.5% of biaxial compression", "note": "Its own record lists a doubt.", "r²SCAN+rVV10": -6.543, "PBEsol": -7.252, "RPBE": -6.214}, {"member": "no strain", "note": "Its own record lists a doubt.", "r²SCAN+rVV10": -6.652, "PBEsol": -7.357, "RPBE": -6.32}, {"member": "1.5% of biaxial tension", "note": "Its own record lists a doubt.", "PBEsol": -7.507, "r²SCAN+rVV10": -6.709, "RPBE": -6.454}, {"member": "3% of biaxial tension", "note": "Its own record lists a doubt.", "PBEsol": -7.712, "r²SCAN+rVV10": -6.93, "RPBE": -6.631}], "agreement": {"margin": 0.02, "all methods": {"on_each_member's_sign": {"agree": 5, "disagree": 0}, "on_each_pair's_order": {"agree": 10, "disagree": 0}}, "PBEsol against r²SCAN+rVV10": {"on_each_member's_sign": {"agree": 5, "disagree": 0}, "on_each_pair's_order": {"agree": 10, "disagree": 0}, "mean_difference": -0.742, "mean_absolute_difference_as_percent_of_the_mean_size": 11.1, "mean_absolute_difference_in_changes_between_members_as_percent_of_their_mean_size": 24.5}, "RPBE against r²SCAN+rVV10": {"on_each_member's_sign": {"agree": 5, "disagree": 0}, "on_each_pair's_order": {"agree": 10, "disagree": 0}, "mean_difference": 0.311, "mean_absolute_difference_as_percent_of_the_mean_size": 4.7, "mean_absolute_difference_in_changes_between_members_as_percent_of_their_mean_size": 18.8}}}]}